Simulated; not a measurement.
{"formula": "LiPaSnS4", "space_group": "Imma", "property": "refractive index and optical absorption", "method": {"name": "r²SCAN+rVV10 by independent particles, moved to HSE06's gap, without excitons, local fields, phonons or spin–orbit coupling", "program": "dft", "known_error": "In our tests on 54 crystals with direct gaps over 1.2 eV, it missed the refractive index measured below the gap by 3% on average, while Abbe numbers were about a quarter too high, and absorption near the edge was often only half the measured."}, "notes": ["The onsets share the error of HSE06's gap. In our three tests on gaps that end in an empty f level, HSE06 without spin–orbit coupling lay 0 to 1.1 eV above the measured optical gap.", "Coordinates of k are in the reciprocal axes of the conventional cell.", "The remaining notes are on the crystal's structure and ground state.", "Few compounds of Pa have been made, so a missing competing phase is likelier than usual.", "With spin–orbit coupling a gap in r²SCAN+rVV10 is usually too narrow, so it needn't be nearer the real one than the gap without."], "caution": "Some of these results are doubtful; see the notes after them.", "values": {"refractive_index_at_long_wavelengths": 2.61, "electronic_permittivity": 6.84, "refractive_index_at_589_nm": 2.98, "refractive_index_at_589_nm_by_polarisation": {"along a": 2.74, "along b": 3.19, "along c": 2.98}, "birefringence_at_long_wavelengths": 0.206, "birefringence_at_589_nm": 0.446, "abbe_number": null, "onset_of_direct_absorption_at_1_per_μm_eV": 1.8, "onset_above_band_gap_eV": 0.39, "onset_of_direct_absorption_at_10_per_μm_eV": 2.35, "direct_absorption_at_589_nm_per_μm": 4.7, "efficiency_of_an_ideal_solar_cell_0.5_μm_thick_by_direct_absorption_percent": 21.8}, "structure": {"cell": {"a": 7.733, "b": 8.077, "c": 11.587}, "sites": [["Li", "4e", 0, 0.25, 0.6416], ["Pa", "4a", 0, 0, 0], ["Sn", "4c", 0.25, 0.25, 0.25], ["S", "8h", 0, 0.0027, 0.7775], ["S", "8i", 0.232, 0.25, 0.0049]], "relaxed_in": "r²SCAN+rVV10", "starting_structure": "a calculated one from the Alexandria database"}, "ground_state": {"method": "r²SCAN+rVV10", "program": "dft", "energy_above_hull_meV_per_atom": 67, "magnetic_order": "none"}, "notes_on_the_results": {"notes": ["Every transition is moved up by 0.74 eV, which makes the least direct gap 1.46 eV, as in HSE06. The band gap in HSE06 is 1.41 eV, and without phonons nothing is absorbed between the two.", "The transition across r²SCAN+rVV10's least direct gap, at the zone-boundary point k = (0, 0, 1), is forbidden or nearly so: its Kane energy 2|p|²/m is under 0.01 eV. The first transition at that point whose mean Kane energy is 1 eV or more lies 2.21 eV higher.", "Direct absorption that is under 1 per μm, but can still matter in a thick piece, begins at the least direct gap of 1.46 eV.", "The polarisations' onsets lie close together: their spread, from where one reaches 1 per μm to where all do, is 0.07 eV.", "Up to 8 eV, the mean ε₂, smoothed by 0.1 eV, has peaks of 2.6 at 2.5 eV, 9.6 at 4.3 eV and 10 at 6.3 eV.", "Light of 589 nm lies above the direct gap, so the index there is the real part of a complex one, which we haven't tested and which can change fast with the wavelength. The mean index doesn't rise from 656 nm to 486, where it is 2.96 and 2.84, so it has no Abbe number.", "Sunlight (AM1.5G) offers 32.5 mA/cm² above the band gap of 1.41 eV, of which a film 500 nm thick on a mirror, with no reflection at its front, absorbs 21.5 by direct transitions. With only the radiative loss of a perfect absorber with that gap, a film's efficiency would be 21.8%. That is as uncertain as the absorption near the edge.", "The shift exceeds the gap that it corrects, so the strength of the absorption near the edge is uncertain. If p, d or f levels of Pa form a band edge, spin–orbit coupling mixes them, which can brighten a weak or forbidden transition, though not one that parity forbids. r²SCAN+rVV10 misplaces the f levels of Pa, so the transitions from or to them are unreliable.", "Spin–orbit coupling, which is left out, narrows the least direct gap by 0.16 eV, and may move the onsets by as much. The absorption at 589 nm could then be much stronger.", "The remaining notes are on the crystal's structure and ground state.", "At its size, the gap in r²SCAN+rVV10 is typically 20 to 40% too narrow, by our tests, and can be under half the real one."]}, "run_times": {"this_property": ["HSE06 single point with band energies (14 atoms, 48 k-points, bands at 4 k-points): 3.6 min on 16 vCPUs (Intel Xeon).", "r²SCAN+rVV10 single point with independent-particle optics (14 atoms, 5×5×5 k-mesh, 144 bands, k·p interpolation between the k-points): 1.9 min on 4 vCPUs (Intel Xeon).", "r²SCAN+rVV10 single point with independent-particle optics (14 atoms, 5×5×5 k-mesh, 1 k-point for the optics, 46 empty bands): 33 s on 16 vCPUs (Intel Xeon).", "Together these used 73 vCPU-minutes."]}}